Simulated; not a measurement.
{"formula": "TiP4O12", "space_group": "Pbcn", "property": "electric field gradients and quadrupole couplings", "method": {"name": "r²SCAN", "program": "dft", "known_error": "In our tests on 74 crystals, 83 quadrupole couplings of various elements lay typically 10% from the measured ones, and within 25% four times in five, though small ones can be far off."}, "notes": ["The gradients are for atoms at rest. Vzz is the tensor's principal value of largest size. A coupling is the size of eQVzz/h, for the isotope's tabulated quadrupole moment Q (Stone, IAEA, INDC(NDS)-0833, 2021). A site's number counts its element's sites in the structure's order.", "The remaining notes are on the crystal's structure and ground state.", "In a wide-gap oxide of Ti, V, Nb, Ta, Mo or W, the gap in r²SCAN is typically 0 to 15% below the measured edge of absorption, by our tests."], "values": {"sites": {"Ti": {"Vzz_1e21_V_per_m2": -3.49, "asymmetry": 0.39, "Vzz_axis": "at 39° to its shortest bond (to O)", "isotope": "49Ti", "quadrupole_coupling_size_MHz": 20.8, "highest_NQR_line_MHz": 4.39}, "P1": {"Vzz_1e21_V_per_m2": -8.72, "asymmetry": 0.36}, "P2": {"Vzz_1e21_V_per_m2": -4.56, "asymmetry": 0.78}, "O1": {"Vzz_1e21_V_per_m2": 9.43, "asymmetry": 0.12, "isotope": "17O", "quadrupole_coupling_size_MHz": 5.83, "highest_NQR_line_MHz": 1.75}, "O2": {"Vzz_1e21_V_per_m2": 9.16, "asymmetry": 0.13, "isotope": "17O", "quadrupole_coupling_size_MHz": 5.67, "highest_NQR_line_MHz": 1.7}, "O3": {"Vzz_1e21_V_per_m2": 9.35, "asymmetry": 0.18, "isotope": "17O", "quadrupole_coupling_size_MHz": 5.79, "highest_NQR_line_MHz": 1.73}, "O4": {"Vzz_1e21_V_per_m2": 6.8, "asymmetry": 0.08, "isotope": "17O", "quadrupole_coupling_size_MHz": 4.21, "highest_NQR_line_MHz": 1.26}, "O5": {"Vzz_1e21_V_per_m2": 13.7, "asymmetry": 0.32, "isotope": "17O", "quadrupole_coupling_size_MHz": 8.51, "highest_NQR_line_MHz": 2.51}, "O6": {"Vzz_1e21_V_per_m2": 13.3, "asymmetry": 0.44, "isotope": "17O", "quadrupole_coupling_size_MHz": 8.23, "highest_NQR_line_MHz": 2.38}}}, "structure": {"cell": {"a": 13.041, "b": 7.977, "c": 9.082}, "sites": [["Ti", "4c", 0, 0.1642, 0.25], ["P", "8d", 0.1507, 0.3275, 0.0039], ["P", "8d", 0.1454, 0.0407, 0.5183], ["O", "8d", 0.0669, 0.0231, 0.6379], ["O", "8d", 0.0736, 0.3123, 0.1299], ["O", "8d", 0.1141, 0.1474, 0.3894], ["O", "8d", 0.1291, 0.4309, 0.8765], ["O", "8d", 0.1778, 0.137, 0.9582], ["O", "8d", 0.2448, 0.119, 0.5883]], "relaxed_in": "r²SCAN", "starting_structure": "a calculated one from the Materials Project"}, "ground_state": {"method": "r²SCAN", "program": "dft", "energy_above_hull_meV_per_atom": 18, "magnetic_order": "none"}, "run_times": {"this_property": ["r²SCAN single point with electric field gradients (68 atoms, 54 k-points): 23 s on 16 vCPUs (AMD EPYC)."]}}